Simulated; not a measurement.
{"formula": "PtF3", "space_group": "R-3", "property": "band gap", "method": {"name": "HSE06, without phonons or spin–orbit coupling", "program": "dft", "known_error": "In our one test on a magnet of a 4d or 5d metal HSE06's gap was about 2 eV wider than the measured one, and in 44 magnetic insulators of 3d metals it missed by 0.7 eV on average."}, "notes": ["The least direct gap is taken within one spin.", "HSE06's band edges were sought on its k-mesh, at points where the ground state's bands lie at or near their edges, and where its own levels pointed to a narrower gap. So a place that symmetry doesn't fix is usually taken from those bands, and is only rough.", "Spin–orbit coupling, which is left out, may change this gap.", "Coordinates of k are in the reciprocal axes of the conventional cell.", "The remaining notes are on the crystal's structure and ground state.", "The magnetic orders were compared without spin–orbit coupling, which is strong on Pt, and can change which is lowest.", "r²SCAN can choose the wrong magnetic order, or give one to a crystal that really has none."], "values": {"band_gap_eV": 2.45, "gap_type": "between opposite spins", "valence_top_at": "zone-boundary point k = (0.5, 0, 0.5)", "conduction_bottom_at": "zone-boundary point k = (0, 0.5, 1)", "least_direct_gap_eV": 2.79, "least_direct_gap_at": "near k = (0.4, −0.29, 0.88)", "band_gap_with_spin_orbit_eV": null}, "structure": {"cell": {"a": 5.057, "c": 14.492}, "sites": [["Pt", "3a", 0, 0, 0], ["Pt", "3b", 0, 0, 0.5], ["F", "18f", 0.0237, 0.347, 0.2458]], "relaxed_in": "r²SCAN", "starting_structure": "a calculated one from the Open Quantum Materials Database"}, "ground_state": {"method": "r²SCAN", "program": "dft", "energy_above_hull_meV_per_atom": 26, "band_gap_eV": 1.22, "band_gap_with_spin_orbit_eV": 1.0, "magnetic_order": "ferromagnetic"}, "notes_on_the_results": {"notes": ["The valence top is in the majority spin, and the conduction bottom in the other.", "HSE06 with spin–orbit coupling isn't set up here for magnets. The change that the coupling makes in r²SCAN would leave a gap of 2.23 eV, but what it does to this partly filled shell there needn't hold in HSE06."]}, "run_times": {"this_property": ["HSE06 single point with band energies (8 atoms, 4×4×4 k-mesh, bands at 1 k-point, spin-polarised): 14 s on 16 vCPUs (AMD EPYC)."]}}